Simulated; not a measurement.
{"formula": "CsCdAs", "space_group": "P4/nmm", "property": "spin–orbit splittings at the band edges", "method": {"name": "r²SCAN with spin–orbit coupling", "program": "dft", "known_error": "In our tests on 11 semiconductors with no atom heavier than tellurium, r²SCAN's split-off energies were typically 5% under the measured ones (in Carrier and Wei, arXiv:cond-mat/0403409), while its gaps are usually too narrow, and its spin splittings have had only one test against measurement (Sakano et al., arXiv:1205.3005)."}, "notes": ["The bands, and so the gap, were made self-consistent with spin–orbit coupling, with no atom moved.", "The crystal has an inversion, which with time reversal keeps every level twofold, so no band's spins are split."], "caution": "The crystal's structure or ground state is in some doubt; see the notes after the results.", "values": {"r²SCAN_gap_without_the_coupling_eV": 0.49, "r²SCAN_gap_with_the_coupling_eV": 0.39, "valence_top_at": "Z", "conduction_bottom_at": "Γ", "valence_spin_splitting_meV": 0, "valence_spin_splitting_coefficient_α_eV_Å": 0, "conduction_spin_splitting_meV": 0, "conduction_spin_splitting_coefficient_α_eV_Å": 0}, "structure": {"origin_choice": 2, "cell": {"a": 4.637, "c": 8.607}, "sites": [["Cs", "2c", 0.25, 0.25, 0.3548], ["Cd", "2a", 0.75, 0.25, 0], ["As", "2c", 0.25, 0.25, 0.8168]], "relaxed_in": "r²SCAN+rVV10", "starting_structure": "a calculated one, made by putting other elements into a structure from the Materials Project or the Crystallography Open Database and relaxing it with the learned potential PET-OMat"}, "ground_state": {"method": "r²SCAN+rVV10", "program": "dft", "energy_above_hull_meV_per_atom": 0, "magnetic_order": "none"}, "notes_on_the_results": {"notes": ["Without the coupling, neither edge is a threefold level that lies clear of the other bands, so no split-off energy is given.", "The remaining notes are on the crystal's structure and ground state.", "The crystal's strongest bonds, judged by their lengths, formed layers before its relaxation, and now form a three-dimensional network.", "In r²SCAN+rVV10, a gap as narrow as this crystal's is often half the real one, or less."]}, "run_times": {"this_property": ["r²SCAN single point, 2 runs (6 atoms): 5 s (75 k-points) and 9 s (192 k-points) on 4 vCPUs (Intel Xeon).", "r²SCAN single point with band energies, 6 runs (6 atoms, 128 k-points): from 7 s (bands at 6 k-points) to 14 s (bands at 73 k-points) on 4 vCPUs (Intel Xeon), summing to 49 s.", "r²SCAN+SOC single point with band energies (6 atoms, 72 k-points, with a search for the band edges over many further k-points): 10 s on 16 vCPUs (Intel Xeon).", "Together these used 6.9 vCPU-minutes."]}}